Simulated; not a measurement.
{"formula": "CeSb2", "space_group": "Cmce", "property": "a calculation that gave no result", "of": {"calculation": "a slab", "settings": {"faces": 3, "most_electrons": 2100, "hybrid_electrons": 1200, "states": true, "thickness": 12, "hybrid": false}, "face": "(1 1 0)", "cut": "2 of 2"}, "method": {"name": "a slab, for the crystal as relaxed in r²SCAN+rVV10", "program": "dft"}, "notes": ["The remaining notes are on the crystal's structure and ground state.", "r²SCAN leaves the 4f electron of trivalent Ce at the Fermi level, which can make an insulator a metal. A partly filled 4f shell has several states in r²SCAN, and a calculation can end in one that is up to 0.1 eV per atom above the lowest.", "r²SCAN+rVV10 can give a metal moments that are too large, or that the real one lacks, and can choose the wrong order."], "caution": "Some of these results are doubtful; see the notes after them.", "structure": {"cell": {"a": 6.28, "b": 6.157, "c": 18.177}, "sites": [["Ce", "8f", 0, 0.1376, 0.1103], ["Sb", "8e", 0.25, 0.3746, 0.25], ["Sb", "8f", 0, 0.133, 0.4362]], "relaxed_in": "r²SCAN+rVV10", "starting_structure": "a calculated one from the Materials Project"}, "ground_state": {"method": "r²SCAN+rVV10", "program": "dft", "energy_above_hull_meV_per_atom": 0, "magnetic_order": "ferromagnetic", "kind_of_order_is_decided_in_this_method": false}, "notes_on_the_results": {"notes": ["Those differ slightly, which adds to the error of any difference between the runs, and can by itself fail a check.", "The slab of (1 1 0) gave no values. A run needed more time or memory than it was given.", "The remaining notes are on the crystal's structure and ground state.", "Only estimates put some other structures of this formula higher, so one may still be lower. They rest partly on a stored DFT result in the DFT code's r²SCAN, shifted by a fit to the scale of the DFT code's r²SCAN+rVV10, and partly on structures that a learned potential relaxed, and DFT didn't.", "The magnetic order is undecided, since the lowest states are too close to rank with confidence.", "A distortion to a lower symmetry shifts atoms by up to 0.01 Å, which is averaged out in the structure that is given."]}, "run_times": {"this_calculation": ["The learned potential PET-OMat, first guess at the structure, which DFT may not use (24 atoms): 9 s on 4 vCPUs (AMD EPYC).", "The learned potential PET-OMat, screening and relaxations of candidate slabs, 3 runs (at most 96 atoms): from 74 s (1 face) to 4.6 min (14 faces) on 16 vCPUs, summing to 7.8 min.", "r²SCAN+rVV10 relaxation in a fixed cell, 2 runs (spin-polarised, cell with vacuum): 3.8 min (24 atoms, 45 k-points, 5 steps) and 32 min (48 atoms, 18 k-points, 8 steps) on 16 vCPUs (AMD EPYC).", "r²SCAN+rVV10 relaxation in a fixed cell, 2 runs (72 atoms, 10 k-points, spin-polarised, cell with vacuum): 23 min (8 steps) and 31 min (13 steps) on 32 vCPUs (AMD EPYC).", "r²SCAN+rVV10 single point, with its SCF unconverged, 2 runs (24 atoms, spin-polarised): 68 min (91 k-points, cell with vacuum) and 96 min (312 k-points) on 16 vCPUs.", "r²SCAN+rVV10 single point, 2 runs (24 atoms, spin-polarised): 96 min (91 k-points, cell with vacuum) and 1.8 h (312 k-points) on 32 vCPUs.", "r²SCAN+rVV10 single point, 2 runs (spin-polarised): 5.2 min (24 atoms, 364 k-points) and 18 min (48 atoms, 39 k-points, cell with vacuum) on 16 vCPUs (AMD EPYC).", "r²SCAN+rVV10 single point, 3 runs (spin-polarised): from 4.0 min (24 atoms, 336 k-points) to 18 min (72 atoms, 21 k-points, cell with vacuum) on 32 vCPUs, summing to 34 min.", "r²SCAN+rVV10 relaxation in a fixed cell, with its SCF unconverged, 2 runs (48 atoms, 18 k-points, spin-polarised, cell with vacuum): 2.2 to 3.2 h each on 16 vCPUs (AMD EPYC).", "r²SCAN+rVV10 relaxation in a fixed cell, out of memory (48 atoms, 18 k-points, spin-polarised, cell with vacuum): 3 s on 32 vCPUs (AMD EPYC).", "Together these used 305 vCPU-hours."]}}